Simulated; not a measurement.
{"material": "amorphous SiO₂/largely crystalline HfO₂ with an oxide layer of Li, at 3.6×10¹⁴ cations/cm²", "family": "thinner and thicker dipole layers between amorphous silica and largely crystalline hafnia", "design": {"dopant": "Li", "codopant": null, "share": 50, "cations": 4}, "added_cations_1e14_per_cm2": {"Li": 3.63}, "method": "Learned potentials made this structure. NEP89 quenched the two films, and PET-MAD relaxed them, and then, with every mass set to 25 u, melted the middle of the stack at 5000 K, held it at 3200 K for 4.5 ps, cooled it to 1400 K in 9 ps and then to 100 K, and relaxed it. r²SCAN at 500 eV (PAW, Γ point, dipole correction) then relaxed it for up to 12 steps, towards 0.12 eV/Å. Atoms tagged 0 stayed where the potentials put them, and those tagged 2 moved as one body. The undoped stacks' and crystalline oxides' values were calculated beforehand in the DFT code, with the same PAW files. A threshold shift is the vacuum step of a blank, which is the same stack with a layer of HfO₂, less this stack's. The blank's layer has as many cations as this one. What HSE06 adds to the blank is taken from a blank with eight. No cell was tested for whether bonds still join the silica to the hafnia.", "check_against_measurements": "At this dose the method failed its check. With La, Al and Y, mean shifts from the blank were 0.165 V off, where predicting no shift gives 0.166, though the three came out in the measured order. From the stack with no layer, which wasn't the check's zero, they were 0.05 V off. The measured values were interpolated or scaled from other doses, and the other elements and quantities are unchecked at this one. No measured shift was compared for Li.", "limits": "There is no silicon channel, gate metal or fixed charge, and the layer was put at the interface by hand. The potentials have no explicit long-range electrostatics. PET-MAD's energies favour large dipoles more than r²SCAN's do, so it probably exaggerates differences between layers. The slab's free faces can set its gap. The melt's height is fixed by an assumed volume for each oxide, which the added thickness mostly repeats.", "note": "This is one small glass. Its step scatters from glass to glass by 0.6 to 1.2 V, depending on the layer, so only the mean of many is a prediction. A state's shares are as the DFT code divides it among the atoms, and another division would give other shares.", "zero_of_the_shifts": "The blank only adds HfO₂ to HfO₂, which should shift nothing, yet its vacuum step lies 0.21 ± 0.05 V from that of the stack with no layer, for an unknown cause. So the zero of these shifts is unsure by about that much, and those from the blank were mostly more negative than the measured ones.", "threshold_shift_of_all_cells_V": {"mean": -0.721, "standard_error": 0.085, "cells": 127, "mean_from_the_stack_with_no_layer": -0.509}, "r2SCAN": {"vacuum_step_hafnia_less_silica_eV": -1.508, "slab_gap_eV": 3.8, "highest_filled_state_shares": {"O": 0.93, "Si": 0.05, "Hf": 0.0, "Li": 0.02}, "lowest_empty_state_shares": {"O": 0.39, "Si": 0.0, "Hf": 0.6, "Li": 0.0}, "threshold_shift_V": -0.024, "largest_force_left_eV_per_angstrom": 0.095, "dopants": {"Li": {"effective_coordination_number": 2.98, "oxygen_bond_angstrom": 1.982, "share_of_its_oxygens_on_Si": 0.75, "share_of_its_oxygens_on_Hf": 0.67}}, "Si_O_Si_bridges": 42, "oxygens_on_one_Si": 12, "O_O_bonds": 0}, "structure_from_the_learned_potentials": {"cell_angstrom": [10.5, 10.5, 27.0], "elements": "O O O O O O Si O Si Si Si O O O O O Si Si Si O O O O O O Si Si Si O O O Si O O O O Si O O O O Si O O O O Si Si O O Si Si O O Si O O O O O Si Si Si Si O O O Si O O O Si O O Hf O O Hf Hf Hf O O O Hf O O O O Hf O O O Hf O O Hf O O O O Hf O Hf O O Hf O O O O O O Hf Hf Hf O Hf Hf O O O Hf Hf O Hf O O O Hf O Hf O O O O O O O O Hf Hf O O Hf Li Li O Li O Li", "tags": "010001100100101110101101100111011110100001101111011100001100000110101010222211121121122122122121222111221222211122111111122211121211212121222211111111", "positions_angstrom": [[2.609, 7.785, 8.222], [9.486, 6.115, 11.714], [5.663, 5.964, 8.439], [4.306, 8.141, 6.274], [8.296, 1.01, 6.111], [7.296, 7.148, 12.482], [9.356, 9.947, 11.976], [8.242, 5.737, 7.434], [5.286, 4.387, 8.373], [0.461, 5.782, 11.059], [10.488, 8.053, 6.388], [6.395, 3.799, 7.364], [3.569, 2.128, 11.54], [2.153, 3.563, 5.654], [5.145, 3.669, 9.831], [1.209, 9.681, 9.491], [5.939, 3.765, 14.699], [8.825, 5.439, 5.948], [1.26, 8.108, 9.067], [3.838, 4.085, 7.711], [3.956, 1.481, 9.056], [4.831, 3.536, 13.542], [0.274, 1.742, 5.944], [7.869, 0.031, 12.366], [5.132, 8.404, 13.775], [6.728, 1.001, 6.441], [0.624, 3.317, 6.188], [4.852, 9.927, 14.258], [7.74, 6.821, 9.755], [9.893, 0.493, 10.864], [6.477, 1.127, 8.069], [5.3, 0.571, 9.015], [1.515, 5.385, 12.2], [4.776, 6.517, 11.86], [5.514, 0.456, 13.13], [6.797, 8.0, 7.458], [1.065, 3.467, 9.277], [1.538, 8.068, 5.87], [9.853, 0.628, 8.139], [2.889, 5.972, 6.199], [6.051, 10.086, 6.017], [1.613, 4.931, 13.772], [2.565, 3.774, 9.793], [4.785, 4.361, 5.294], [3.36, 0.114, 14.202], [0.148, 4.503, 10.112], [3.792, 2.754, 10.064], [0.23, 0.491, 9.498], [9.567, 6.902, 5.65], [1.016, 1.889, 9.586], [5.685, 7.646, 12.374], [8.332, 7.184, 11.214], [9.976, 4.324, 5.618], [4.895, 9.647, 8.339], [7.15, 6.618, 8.252], [6.222, 2.207, 5.457], [5.573, 10.02, 15.763], [1.059, 7.079, 10.294], [7.487, 4.775, 5.185], [0.604, 3.731, 7.743], [3.409, 4.463, 6.177], [5.507, 8.925, 7.02], [6.265, 3.812, 5.743], [6.36, 10.432, 11.812], [0.257, 5.505, 14.46], [0.049, 7.833, 8.04], [10.274, 9.71, 13.25], [2.859, 7.511, 6.639], [9.066, 8.604, 11.09], [9.984, 9.557, 6.039], [5.894, 8.947, 11.397], [9.77, 0.587, 6.532], [8.804, 3.606, 19.801], [1.811, 8.857, 19.808], [7.054, 10.27, 20.286], [3.554, 1.211, 21.815], [0.025, 4.723, 18.198], [7.225, 0.868, 16.341], [1.891, 3.074, 17.667], [5.306, 2.358, 21.389], [1.641, 1.81, 16.099], [8.807, 7.23, 15.946], [3.56, 8.902, 21.766], [3.448, 2.1, 13.442], [3.007, 5.626, 14.292], [1.807, 6.135, 19.998], [7.057, 6.461, 21.81], [10.478, 7.48, 17.877], [7.056, 5.02, 20.285], [1.807, 3.607, 19.804], [8.872, 4.775, 16.336], [5.309, 3.604, 19.802], [3.556, 10.27, 20.29], [6.982, 10.069, 18.046], [8.806, 8.855, 19.804], [7.181, 6.008, 16.442], [0.058, 6.461, 21.812], [5.305, 0.883, 20.0], [7.056, 1.212, 21.811], [5.983, 0.748, 10.484], [0.12, 5.893, 16.531], [1.942, 3.315, 13.682], [8.805, 2.358, 21.386], [3.558, 3.653, 21.76], [7.117, 7.53, 17.868], [1.808, 7.606, 21.39], [1.807, 0.885, 20.0], [0.056, 1.213, 21.813], [3.558, 6.459, 21.811], [3.705, 2.155, 17.809], [2.089, 7.107, 16.596], [3.685, 4.81, 18.134], [0.056, 10.272, 20.289], [3.557, 5.02, 20.284], [8.809, 8.604, 17.64], [1.006, 9.566, 15.894], [5.243, 3.3, 17.817], [3.497, 5.767, 16.248], [7.004, 4.791, 18.087], [0.049, 2.178, 18.066], [7.009, 2.211, 17.837], [5.307, 7.607, 21.386], [1.806, 2.358, 21.388], [0.056, 8.903, 21.764], [5.406, 8.762, 17.589], [3.554, 9.451, 17.985], [8.919, 1.994, 16.109], [8.806, 0.882, 19.998], [1.642, 8.757, 17.604], [5.305, 8.855, 19.801], [0.038, 0.801, 16.512], [6.322, 2.276, 15.195], [5.307, 6.132, 19.996], [1.783, 4.555, 16.344], [7.054, 8.904, 21.761], [5.126, 4.362, 16.035], [7.056, 3.654, 21.762], [8.742, 9.969, 16.101], [0.053, 3.654, 21.759], [0.056, 5.022, 20.286], [8.807, 7.607, 21.389], [8.807, 6.134, 19.998], [0.009, 10.04, 18.18], [8.864, 3.348, 17.724], [9.614, 8.842, 14.774], [1.513, 9.769, 14.097], [5.119, 7.06, 16.476], [4.026, 5.211, 12.675], [6.99, 4.976, 14.526], [8.82, 5.56, 13.718]]}, "structure_after_r2SCAN": {"cell_angstrom": [10.5, 10.5, 27.0], "elements": "O O O O O O Si O Si Si Si O O O O O Si Si Si O O O O O O Si Si Si O O O Si O O O O Si O O O O Si O O O O Si Si O O Si Si O O Si O O O O O Si Si Si Si O O O Si O O O Si O O Hf O O Hf Hf Hf O O O Hf O O O O Hf O O O Hf O O Hf O O O O Hf O Hf O O Hf O O O O O O Hf Hf Hf O Hf Hf O O O Hf Hf O Hf O O O Hf O Hf O O O O O O O O Hf Hf O O Hf Li Li O Li O Li", "tags": "010001100100101110101101100111011110100001101111011100001100000110101010222211121121122122122121222111221222211122111111122211121211212121222211111111", "positions_angstrom": [[2.609, 7.785, 8.222], [9.427, 6.113, 11.703], [5.663, 5.964, 8.439], [4.306, 8.141, 6.274], [8.296, 1.01, 6.111], [7.192, 7.093, 12.446], [9.234, 9.965, 11.968], [8.242, 5.737, 7.434], [5.286, 4.387, 8.373], [0.399, 5.786, 11.041], [10.488, 8.053, 6.388], [6.395, 3.799, 7.364], [3.475, 2.05, 11.449], [2.153, 3.563, 5.654], [5.124, 3.648, 9.822], [1.188, 9.681, 9.504], [5.702, 3.652, 14.658], [8.825, 5.439, 5.948], [1.257, 8.108, 9.069], [3.838, 4.085, 7.711], [3.924, 1.503, 8.96], [4.622, 3.445, 13.475], [0.274, 1.742, 5.944], [7.746, 0.053, 12.327], [5.0, 8.313, 13.696], [6.728, 1.001, 6.441], [0.624, 3.317, 6.188], [4.671, 9.818, 14.188], [7.727, 6.808, 9.748], [9.824, 0.476, 10.851], [6.477, 1.127, 8.069], [5.266, 0.586, 8.983], [1.425, 5.348, 12.187], [4.678, 6.455, 11.767], [5.361, 0.371, 13.1], [6.797, 8.0, 7.458], [1.029, 3.47, 9.282], [1.538, 8.068, 5.87], [9.853, 0.628, 8.139], [2.889, 5.972, 6.199], [6.051, 10.086, 6.017], [1.45, 4.816, 13.736], [2.532, 3.789, 9.775], [4.785, 4.361, 5.294], [3.18, -0.006, 14.109], [0.093, 4.517, 10.082], [3.752, 2.748, 10.009], [0.201, 0.49, 9.51], [9.567, 6.902, 5.65], [0.973, 1.897, 9.622], [5.579, 7.583, 12.296], [8.268, 7.17, 11.218], [9.976, 4.324, 5.618], [4.895, 9.647, 8.339], [7.15, 6.618, 8.252], [6.222, 2.207, 5.457], [5.342, 9.896, 15.712], [1.033, 7.084, 10.302], [7.487, 4.775, 5.185], [0.604, 3.731, 7.743], [3.409, 4.463, 6.177], [5.507, 8.925, 7.02], [6.265, 3.812, 5.743], [6.24, 10.395, 11.784], [0.077, 5.372, 14.412], [0.049, 7.833, 8.04], [10.107, 9.75, 13.277], [2.859, 7.511, 6.639], [8.968, 8.604, 11.115], [9.984, 9.557, 6.039], [5.815, 8.905, 11.349], [9.77, 0.587, 6.532], [8.55, 3.442, 19.75], [1.558, 8.693, 19.757], [6.801, 10.106, 20.235], [3.301, 1.047, 21.764], [-0.21, 4.561, 18.144], [6.981, 0.734, 16.302], [1.635, 2.926, 17.616], [5.052, 2.194, 21.338], [1.382, 1.676, 16.04], [8.581, 7.102, 15.897], [3.306, 8.738, 21.715], [3.279, 1.992, 13.34], [2.834, 5.504, 14.282], [1.554, 5.971, 19.947], [6.804, 6.297, 21.759], [10.232, 7.33, 17.843], [6.802, 4.856, 20.234], [1.553, 3.443, 19.753], [8.638, 4.642, 16.289], [5.056, 3.44, 19.751], [3.302, 10.106, 20.239], [6.745, 9.923, 17.998], [8.552, 8.691, 19.753], [6.956, 5.879, 16.404], [-0.196, 6.297, 21.762], [5.051, 0.719, 19.95], [6.803, 1.048, 21.76], [5.875, 0.746, 10.479], [-0.1, 5.755, 16.491], [1.766, 3.198, 13.604], [8.552, 2.194, 21.335], [3.304, 3.489, 21.709], [6.88, 7.394, 17.813], [1.555, 7.442, 21.339], [1.553, 0.721, 19.949], [-0.198, 1.049, 21.762], [3.305, 6.295, 21.76], [3.456, 2.016, 17.751], [1.845, 6.963, 16.565], [3.444, 4.66, 18.095], [-0.197, 10.108, 20.238], [3.303, 4.856, 20.234], [8.574, 8.467, 17.579], [0.771, 9.423, 15.852], [4.996, 3.152, 17.761], [3.267, 5.638, 16.235], [6.763, 4.644, 18.034], [-0.208, 2.021, 18.013], [6.758, 2.062, 17.805], [5.054, 7.443, 21.335], [1.553, 2.194, 21.337], [-0.198, 8.739, 21.713], [5.16, 8.632, 17.538], [3.308, 9.305, 17.954], [8.661, 1.87, 16.058], [8.553, 0.718, 19.947], [1.394, 8.614, 17.556], [5.051, 8.691, 19.751], [-0.216, 0.668, 16.449], [6.055, 2.16, 15.176], [5.054, 5.968, 19.945], [1.554, 4.413, 16.303], [6.8, 8.74, 21.71], [4.883, 4.24, 15.987], [6.803, 3.49, 21.712], [8.49, 9.837, 16.04], [-0.2, 3.49, 21.709], [-0.197, 4.858, 20.235], [8.554, 7.443, 21.338], [8.554, 5.97, 19.948], [-0.243, 9.896, 18.124], [8.614, 3.206, 17.671], [9.402, 8.738, 14.721], [1.346, 9.688, 14.081], [4.866, 6.941, 16.444], [3.868, 5.196, 12.629], [6.761, 4.853, 14.481], [8.649, 5.402, 13.686]]}, "run_times": ["melt and quench of 2 cells with the learned potential PET-MAD, 64 runs (150 atoms): 2,123 to 4,184 s each on 4 vCPUs (AMD EPYC, Intel Xeon).", "r²SCAN relaxation, 127 runs (150 atoms): 63 to 584 s each on 16 vCPUs (AMD EPYC, Intel Xeon).", "HSE06 single point, 4 runs (150 atoms): 293 to 664 s each on 16 vCPUs (AMD EPYC)."]}